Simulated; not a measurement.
{"formula": "C12H13BrO2", "space_group": "C2", "property": "orbital make-up of the electronic states", "method": {"name": "r²SCAN+rVV10, with Löwdin's projections of the states", "program": "our DFT code", "known_error": "In our tests on 61 crystals, our DFT code and VASP agreed within 0.05 eV on a centre and 1 point on a share nine times in ten, but another choice of orbitals often changes a share by 10 to 60% of itself, and typically moves a centre by 0.1 eV, or by 0.3 for an early metal's d and 0.7 for a metal's p."}, "notes": ["Our DFT code projects the states on free atoms' orbitals, made orthogonal by Löwdin's method, and our own script averages over energy, so counts and shares are approximate.", "A shell's centre is the mean energy of the middle 80% of its filled states, over all its element's atoms, and its marks are the means around their 10% and 90% points. Its count includes its share of the bonds, so a formally empty shell has one too.", "What a shell has below the lowest energy that is counted, as in the 2s bands of N, O and F, is left out, so its count can be short.", "Energies are from the valence-band top, and states are counted down to −12 eV. A shell may have gaps between its marks, so its centre is a mean and needn't be a level. Weight in a distant band can pull a mark far out, and the centre too.", "The shares of the highest filled and the lowest empty state are means over any states that are degenerate with them. Those within 0.3 eV can differ, since a flatter band nearby can outweigh that state.", "The rest of the states lies in shells that aren't named, such as most elements' outer s, or in no orbital, as between the atoms.", "These states are calculated without spin–orbit coupling, which would split Br 4p.", "The remaining notes are on the crystal's structure and ground state.", "In a crystal of molecules, the gap in r²SCAN+rVV10 was typically 35 to 45% narrower than by G₀W₀ in our tests."], "values": {"filled_shells": {"C 2p": {"electrons_per_atom": 2.8, "centre_eV": -4.5, "lower_mark_eV": -9.0, "upper_mark_eV": -1.0}, "H 1s": {"electrons_per_atom": 0.7, "centre_eV": -4.9, "lower_mark_eV": -9.7, "upper_mark_eV": -2.0}, "O 2p": {"electrons_per_atom": 4.5, "centre_eV": -3.5, "lower_mark_eV": -8.1, "upper_mark_eV": -0.6}, "Br 4p": {"electrons_per_atom": 5.0, "centre_eV": -1.95, "lower_mark_eV": -5.1, "upper_mark_eV": -0.4}}, "shares_within_0.3_eV_of_the_valence_band_top_percent": {"C 2p": 69, "Br 4p": 24, "O 2p": 4, "H 1s": 1, "the rest": 1}, "shares_within_0.3_eV_of_the_conduction_band_bottom_percent": {"C 2p": 87, "H 1s": 2, "Br 4p": 1, "O 2p": 1, "the rest": 9}, "shares_of_the_highest_filled_state_percent": {"C 2p": 70, "Br 4p": 26, "O 2p": 1, "H 1s": 1, "the rest": 1}, "shares_of_the_lowest_empty_state_percent": {"C 2p": 86, "O 2p": 2, "H 1s": 2, "Br 4p": 1, "the rest": 10}}, "structure": {"cell": {"a": 18.043, "b": 5.302, "c": 11.349, "beta": 102.22}, "sites": [["C", "4c", 0.0342, 0, 0.31], ["C", "4c", 0.0456, 0.8088, 0.2153], ["C", "4c", 0.0772, 0.94, 0.4374], ["C", "4c", 0.0999, 0.476, 0.0272], ["C", "4c", 0.1039, 0.4017, 0.9115], ["C", "4c", 0.1291, 0.7838, 0.2015], ["C", "4c", 0.134, 0.6992, 0.0767], ["C", "4c", 0.1427, 0.553, 0.845], ["C", "4c", 0.162, 0.9124, 0.4515], ["C", "4c", 0.1712, 0.6016, 0.2958], ["C", "4c", 0.1721, 0.8468, 0.0073], ["C", "4c", 0.1767, 0.7767, 0.8907], ["H", "4c", 0.0264, 0.0135, 0.6908], ["H", "4c", 0.0114, 0.8636, 0.1274], ["H", "4c", 0.024, 0.6241, 0.2352], ["H", "4c", 0.0521, 0.1862, 0.2844], ["H", "4c", 0.0555, 0.7667, 0.4703], ["H", "4c", 0.0675, 0.091, 0.4981], ["H", "4c", 0.0702, 0.3566, 0.0797], ["H", "4c", 0.0782, 0.2271, 0.8741], ["H", "4c", 0.156, 0.9695, 0.2178], ["H", "4c", 0.1868, 0.0596, 0.4047], ["H", "4c", 0.1904, 0.9145, 0.5461], ["H", "4c", 0.1989, 1.0207, 0.0443], ["H", "4c", 0.2077, 0.8909, 0.8382], ["O", "4c", 0.1825, 0.6657, 0.4119], ["O", "4c", 0.193, 0.3951, 0.2714], ["Br", "4c", 0.1507, 0.4467, 0.6877]], "relaxed_in": "r²SCAN+rVV10", "starting_structure": "a measured one from the Crystallography Open Database"}, "ground_state": {"method": "r²SCAN+rVV10", "program": "our DFT code", "energy_above_hull_meV_per_atom": 172, "magnetic_order": "none"}, "notes_on_the_results": {"notes": ["The remaining notes are on the crystal's structure and ground state.", "Its volume ends 7% smaller than in the measured structure from which it began. The calculation leaves out thermal and zero-point expansion."]}, "run_times": {"this_property": ["Our DFT code, r²SCAN+rVV10 single point with density of states (56 atoms, 75 k-points, 605-point k-mesh for the density of states): 3.1 min on 16 vCPUs (AMD EPYC)."]}}